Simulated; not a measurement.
{"formula": "Sr3Au9Ge2", "space_group": "Pnnm", "property": "electric field gradients and quadrupole couplings", "method": {"name": "r²SCAN", "program": "dft", "known_error": "These runs use's own PAW data, which differ from the ground state's."}, "notes": ["The gradients are for atoms at rest. Vzz is the tensor's principal value of largest size. A coupling is the size of eQVzz/h, for the isotope's tabulated quadrupole moment Q (Stone, IAEA, INDC(NDS)-0833, 2021). A site's number counts its element's sites in the structure's order.", "Spin–orbit coupling is left out, which can move the gradients at and beside Au. In our tests it moved some heavy elements' by next to nothing, and Bi's in Bi₂Se₃ by over half."], "caution": "Some of these results are doubtful; see the notes after them.", "structure": {"cell": {"a": 9.63, "b": 13.807, "c": 4.557}, "sites": [["Sr", "2a", 0, 0, 0], ["Sr", "4g", 0.0056, 0.3159, 0], ["Au", "2d", 0, 0.5, 0.5], ["Au", "4g", 0.2228, 0.5017, 0], ["Au", "4g", 0.2633, 0.1321, 0], ["Au", "4g", 0.2762, 0.8672, 0], ["Au", "4g", 0.3992, 0.3391, 0], ["Ge", "4g", 0.3395, 0.6834, 0]], "relaxed_in": "r²SCAN", "starting_structure": "a guess, made by putting other elements into another crystal's structure, and relaxing or resizing it with learned potentials"}, "values": {"sites": {"Sr1": {"Vzz_1e21_V_per_m2": -3.2, "asymmetry": 0.5, "isotope": "87Sr", "quadrupole_coupling_size_MHz": 23.6, "highest_NQR_line_MHz": 3.85}, "Sr2": {"Vzz_1e21_V_per_m2": 1.13, "asymmetry": 0.82, "isotope": "87Sr", "quadrupole_coupling_size_MHz": 8.33, "highest_NQR_line_MHz": 1.31}, "Au1": {"Vzz_1e21_V_per_m2": -17.8, "asymmetry": 0.06, "Vzz_axis": "along a", "isotope": "197Au", "quadrupole_coupling_size_MHz": 235, "highest_NQR_line_MHz": 118}, "Au2": {"Vzz_1e21_V_per_m2": 22.7, "asymmetry": 0.32, "Vzz_axis": "at 62° to its shortest bond (to Ge)", "isotope": "197Au", "quadrupole_coupling_size_MHz": 300, "highest_NQR_line_MHz": 153}, "Au3": {"Vzz_1e21_V_per_m2": 32.3, "asymmetry": 0.7, "Vzz_axis": "at 81° to its shortest bond (to Ge)", "isotope": "197Au", "quadrupole_coupling_size_MHz": 427, "highest_NQR_line_MHz": 230}, "Au4": {"Vzz_1e21_V_per_m2": 19.4, "asymmetry": 0.0, "Vzz_axis": "at 70° to its shortest bond (to Ge)", "isotope": "197Au", "quadrupole_coupling_size_MHz": 257, "highest_NQR_line_MHz": 128}, "Au5": {"Vzz_1e21_V_per_m2": -27.2, "asymmetry": 0.31, "Vzz_axis": "at 18° to its shortest bond (to Ge)", "isotope": "197Au", "quadrupole_coupling_size_MHz": 360, "highest_NQR_line_MHz": 183}, "Ge": {"Vzz_1e21_V_per_m2": 4.18, "asymmetry": 0.18, "isotope": "73Ge", "quadrupole_coupling_size_MHz": 19.8, "highest_NQR_line_MHz": 3.29}}}, "ground_state": {"method": "r²SCAN", "program": "dft", "energy_above_hull_meV_per_atom": 5, "magnetic_order": "none"}, "notes_on_the_results": {"notes": ["By Löwdin's projections in the DFT code, Au2's d orbitals hold 9.71 electrons, and dxy + dx²−y² − (dxz + dyz)/2 − dz² is −0.02, with z along the axis of Vzz; Au3's d orbitals hold 9.65 electrons, and dxy + dx²−y² − (dxz + dyz)/2 − dz² is −0.05, with z along the axis of Vzz; Au5's d orbitals hold 9.69 electrons, and dxy + dx²−y² − (dxz + dyz)/2 − dz² is +0.06, with z along the axis of Vzz. These counts move charge from anions to cations, so they compare only between sites with like neighbours, and to about 0.03 electron. A positive imbalance makes Vzz more positive, but uneven p orbitals, which aren't counted, often outweigh it.", "The gradient at Au1, Au2, Au3, Au4 and Au5 is less sure than the known error says. Those of linear gold(I) were 11 to 38% too small, and those of square-planar gold(III) up to 1.9 mm/s off, most of all where the measured one is near zero.", "At Sr1, Sr2 and Ge, a coarser mesh of k-points may change the gradient by up to a quarter, or by 0.04 × 10²¹ V/m² where it is small.", "Where the asymmetry is near 1, Vzz's sign and axis say little."]}, "run_times": {"this_property": ["r²SCAN single point with electric field gradients (28 atoms, 162 k-points): 82 s on 4 vCPUs (Intel Xeon).", "r²SCAN single point with electric field gradients on a coarser k-mesh as a check (28 atoms, 135 k-points): 2.0 min on 4 vCPUs (Intel Xeon).", "r²SCAN single point (28 atoms, 162 k-points): 85 s on 16 vCPUs (Intel Xeon).", "Together these used 36 vCPU-minutes."]}}